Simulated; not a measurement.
{"formula": "RbAg2PO4", "space_group": "I-42m", "property": "effective masses", "method": {"name": "r²SCAN without spin–orbit coupling or phonons, as the bare bands' conductivity masses, averaged over each edge's carriers at 300 K", "program": "The DFT code and BoltzTraP2 26.3.1"}, "notes": ["A carrier's mass is the harmonic mean over directions.", "The distance to the next band is the least at one k-point, among the states within 0.1 eV of the edge.", "Coordinates of k are in the reciprocal axes of the conventional cell.", "The remaining notes are on the crystal's structure and ground state.", "r²SCAN puts Cu's and Ag's filled d levels too high, so such a compound's gap is typically 0.8 to 1.5 eV too narrow, and can close."], "caution": "Some of these results are doubtful; see the notes after them.", "values": {"electron_mass_mₑ": 0.41, "electron_masses_by_direction_mₑ": {"in the ab plane": 0.39, "along c": 0.47}, "electron_density_of_states_mass_mₑ": 0.41, "effective_density_of_conduction_states_at_300_K_per_cm3": 6.6e+18, "conduction_bottom_at": "Γ", "distance_to_the_next_conduction_band_eV": 3.9, "hole_mass_mₑ": 1.4, "hole_masses_by_direction_mₑ": {"in the ab plane": 1.3, "along c": 1.6}, "hole_density_of_states_mass_mₑ": 1.3, "effective_density_of_valence_states_at_300_K_per_cm3": 3.9e+19, "valence_top_at": "zone-boundary point k = (0, 0, 1)", "distance_to_the_next_valence_band_eV": 0.69}, "structure": {"cell": {"a": 5.77, "c": 7.187}, "sites": [["Rb", "2a", 0, 0, 0], ["Ag", "4d", 0, 0.5, 0.25], ["P", "2b", 0, 0, 0.5], ["O", "8i", 0.1565, 0.1565, 0.3772]], "relaxed_in": "r²SCAN", "starting_structure": "a calculated one, made by putting other elements into a structure from the Materials Project or the Crystallography Open Database and relaxing it with the learned potential PET-OMat"}, "ground_state": {"method": "r²SCAN", "program": "dft", "energy_above_hull_meV_per_atom": 0, "magnetic_order": "none"}, "notes_on_the_results": {"notes": ["The gap of these bands, 1.49 eV, is well under HSE06's with spin–orbit coupling, 2.65, so their edges may be other states than the real ones, or have other shapes."], "on_the_method": {"known_error": "These bands' gap is far from HSE06's, which our tests don't cover, and a light band's mass can then be off by a factor of two or more."}}, "run_times": {"this_property": ["r²SCAN single point with band energies, 4 runs (8 atoms, 72 k-points): from 7 s (bands at 24 k-points) to 18 s (bands at 164 k-points) on 4 vCPUs (AMD EPYC), summing to 45 s.", "r²SCAN single point with band energies, 2 runs (8 atoms, 72 k-points, bands at 320 k-points): 9 to 13 s each on 16 vCPUs (AMD EPYC).", "BoltzTraP2, band interpolation and Boltzmann transport (8 atoms, 2 bands, 283 irreducible k-points): 15 s on 4 vCPUs (AMD EPYC).", "Together these used 9.9 vCPU-minutes."]}}